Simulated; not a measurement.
{"formula": "Na5NpO6", "space_group": "C2/m", "property": "Mössbauer parameters", "of": {"nucleus": "237Np"}, "method": {"name": "r²SCAN", "program": "dft", "known_error": "In our tests its isomer shifts missed 6 measured ones by 6 mm/s on average, of a range of 92."}, "notes": ["The parameters are for atoms at rest. They are calculated with harder PAW data than usual. Velocities are for the γ ray of 59.54 keV. The coupling is eQVzz, for the ground level's tabulated quadrupole moment Q of +3886 mb (Stone, IAEA, INDC(NDS)-0833, 2021).", "The isomer shift is against NpAl₂, from the density at the nucleus by a straight line that is fitted to the measured shifts of 6 sites. So few sites, of which only one is in a metal, make the known error itself unsure. The one of Np(VI) was missed by 16 mm/s when it was left out of the fit. We haven't compared this nucleus's calculated couplings with measured ones.", "Spin–orbit coupling is left out, which can move the gradients at and beside Np. In our tests it moved some heavy elements' by next to nothing, and Bi's in Bi₂Se₃ by over half.", "The remaining notes are on the crystal's structure and ground state.", "Where empty 5f levels set the gap, that in r²SCAN can be far narrower than a hybrid functional's, and we haven't tested it against measurement.", "With spin–orbit coupling a gap in r²SCAN is usually too narrow, so it needn't be nearer the real one than the gap without."], "structure": {"cell": {"a": 5.783, "b": 9.939, "c": 5.712, "beta": 110.32}, "sites": [["Na", "2a", 0, 0, 0], ["Na", "4g", 0, 0.3238, 0], ["Na", "4h", 0, 0.1667, 0.5], ["Np", "2d", 0, 0.5, 0.5], ["O", "4i", 0.2887, 0, 0.712], ["O", "8j", 0.2187, 0.3552, 0.7238]], "relaxed_in": "r²SCAN", "starting_structure": "a measured one from the Crystallography Open Database"}, "values": {"sites": {"Np": {"isomer_shift_mm_per_s": -82, "quadrupole_coupling_mm_per_s": 25.53, "Vzz_1e21_V_per_m2": 13.1, "asymmetry": 0.53, "Vzz_axis": "towards a neighbouring O"}}}, "ground_state": {"method": "r²SCAN", "program": "dft", "energy_above_hull_meV_per_atom": 0, "magnetic_order": "none"}, "run_times": {"this_property": ["r²SCAN single point with electric field gradients (12 atoms, 294 k-points, 800 eV cutoff): 55 s on 4 vCPUs (AMD EPYC)."]}}